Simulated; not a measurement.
{"formula": "CuInSe2", "space_group": "I-42d", "property": "point defect", "of": {"defect": "Cu vacancy"}, "method": {"name": "r²SCAN supercell at one k-point, searched from several starting structures in PBEsol, corrected for its size, and set against HSE06's band edges, with the energies of the states that are stable or nearly so from a larger supercell of 128 atoms", "program": "VASP 6.6.1, with our DFT code for the band edges and the permittivity, and pydefect 0.10.1 for the correction", "known_error": "This sort of defect wasn't checked systematically, but donors' levels deeper than 0.1 eV were 0.4 eV from measured ones on average, and anion vacancies' 0.6 eV; formation energies were 0.5 eV off for Schottky and Frenkel pairs, nearly all in halides, and a like calculation of neutral oxygen vacancies was 0.8 eV off; those tests had no larger supercell and no host whose gap r²SCAN closes."}, "notes": ["The remaining notes are on the crystal's structure and ground state.", "r²SCAN puts Cu's and Ag's filled d levels too high, so such a compound's gap is typically 0.6 to 1.1 eV too narrow, and can close."], "caution": "Some of these results are doubtful; see the notes after them.", "values": {"host_band_gap_eV": 0.76, "stable_charges": [0, -1], "transition_levels": [{"charges": "0/-1", "above_valence_band_eV": 0.03, "below_conduction_band_eV": 0.72, "kind": "shallow acceptor"}], "formation_energy_with_fermi_level_at_valence_band_top_eV": {"0": 0.43, "-1": 0.47}, "formation_energy_with_fermi_level_in_mid_gap_eV": 0.09, "growth_for_these_energies": {"favours_the_defect": "most", "chemical_potentials_from_elements_at_0_K_eV": {"Cu": -0.49}, "in_equilibrium_with": ["elemental Se", "solid CuIn₅Se₈ (structure by analogy)"]}, "opposite_growth": {"chemical_potentials_from_elements_at_0_K_eV": {"Cu": 0.0}, "in_equilibrium_with": ["elemental Cu"], "adds_to_formation_energy_eV": 0.49}}, "structure": {"cell": {"a": 5.803, "c": 11.67}, "sites": [["Cu", "4a", 0, 0, 0], ["In", "4b", 0, 0, 0.5], ["Se", "8d", 0.2205, 0.25, 0.125]], "relaxed_in": "r²SCAN", "starting_structure": "a measured one from the Crystallography Open Database"}, "ground_state": {"method": "r²SCAN", "program": "our DFT code", "energy_above_hull_meV_per_atom": 0, "magnetic_order": "none"}, "notes_on_the_results": {"notes": ["Charges from +1 to −1 were calculated, in a supercell of 48 atoms whose images lie 10.9 Å apart. There, at one mean-value k-point, away from Γ, VASP relaxed six defect structures with PBEsol, and then, with r²SCAN, the best at each charge that the defect held. A relaxation stops, often at its first step in the second functional, once it is predicted to gain under 4 meV more in the first or 8 meV in the second, and that gain is counted. One that runs out of steps may have up to 50 meV left. The size correction (after Kumagai and Oba) uses a static permittivity of 14.3 to 14.7 by axis, from our DFT code's perturbation theory with r²SCAN. That functional gives this crystal next to no gap, so the permittivity is a rough one, from a coarse k-mesh that avoids the points of high symmetry.", "Aligned by the mean electrostatic potential, HSE06's valence-band top lies 0.56 eV below r²SCAN's, and its conduction-band bottom 0.15 eV above r²SCAN's, whose gap is 0.04 eV with the supercell's settings. Since its bands meet or nearly do, r²SCAN's edges needn't be the same states as HSE06's, so whatever rests on them is rough. Unless it is said below, a deep level stays put while those edges move, so its depth changes by that edge's shift.", "With r²SCAN, VASP also relaxed the states that are stable or nearly so in a larger supercell, of 128 atoms whose images lie 16.4 Å apart, and corrected them likewise. That changed their energies by −0.02 eV at −1. The results include those changes, while the structures and any other state's energy are the first cell's. Counting from the valence-band top, the first cell alone gave (0/−1) shallow, about 0.031 eV from the valence-band top by a hydrogen-like model.", "The level (0/−1) is shallow: no deeper state of its hole was found by a search that began in PBEsol, and a hydrogen-like model with a calculated band mass of 0.48 free-electron masses binds it by roughly 0.031 eV.", "At a charge of −1, its 4 nearest Se (at first 2.42 Å away) move about 0.1 Å inwards.", "With the Fermi level less than 0.29 eV below the conduction-band bottom its energy is below zero, so it would form until it had pushed the Fermi level back.", "With so narrow a gap in r²SCAN the bands are far from parabolic, so the band mass is rough, and so is a shallow level's depth."]}, "run_times": {"this_property": ["Our DFT code, r²SCAN single point (8 atoms, 75 k-points): 8 s on 4 vCPUs (AMD EPYC).", "Our DFT code, HSE06 single point with band energies, 2 runs (8 atoms, 75 k-points): 48 s (bands at 1 k-point) and 62 s (bands at 3 k-points) on 16 vCPUs (AMD EPYC).", "Our DFT code, HSE06 single point (8 atoms, 75 k-points): 34 s on 16 vCPUs (AMD EPYC).", "Our DFT code, r²SCAN single point with band energies (8 atoms, 5×5×5 k-mesh, bands at 4 k-points): 9 s on 4 vCPUs (AMD EPYC).", "Our DFT code, r²SCAN DFPT permittivity and Born charges with their ground state (8 atoms, 75 k-points): 13 min on 4 vCPUs (AMD EPYC).", "Our DFT code, r²SCAN DFPT Γ-point phonons with their ground state (8 atoms, 75 k-points): 11 min on 16 vCPUs (AMD EPYC).", "pydefect, finite-size charge corrections, 6 runs: 2 to 3 s each on 4 vCPUs (Intel Xeon), summing to 13 s.", "Its runs, timed or not, include those on the perfect crystal, and any on an element, but not those behind its hull of competing phases."]}}